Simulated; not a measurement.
{"formula": "ZrP2", "space_group": "I4/mcm", "property": "optical response and colour of a metal", "method": {"name": "r²SCAN", "program": "dft", "known_error": "In our tests on 21 metals, its reflectance near 633 nm missed the measured one by 4 percentage points in the median, but by 19 to 28 in copper, TiN and AuAl₂, and in an earlier test by 38 in VN."}, "notes": ["The spectrum is that of independent particles, without local fields or spin–orbit coupling. The free electrons' damping isn't calculated, but taken as 0.1 eV. The transitions between bands are smeared by 0.1 eV, and their lifetimes, which would smooth peaks and dips, are left out.", "A reflectance is a flat surface's at normal incidence, and the colour is that of its mirror reflection in daylight. They and ε are means over polarisations. The film is free-standing and has that mean ε, and the sunlight is AM1.5G. The sphere is far smaller than the wavelength, and a value for a range is a mean over photon energy.", "The lowest plasmon is taken as the first energy at which ε₁ rises through zero with an ε₂ under 2, or under 5 if that zero is sharp. The strongest peak of energy loss can lie far higher. Over 8 eV ε₁ often grazes zero, so the plasmon can be many eV wide, and another zero could have counted. Its energy hasn't been tested against measurement."], "values": {"unscreened_plasma_energy_of_free_electrons_eV": 3.19, "least_unscreened_plasma_energy_over_polarisations_eV": 2.94, "polarisation_of_plasmon_and_onset": "along c", "lowest_plasmon_eV": 19.91, "interband_onset_eV": 0.67, "reflectance_percent": {"450 nm": 47, "550 nm": 44, "633 nm": 41, "650 nm": 41}, "permittivity_at_633_nm": {"ε1": 15, "ε2": 9.5}, "interband_ε2": {"0.5 eV": 1.1, "0.75 eV": 4.2, "1 eV": 7.6, "1.25 eV": 9.7, "1.5 eV": 10, "2 eV": 9.5, "3 eV": 17, "5 eV": 16}, "colour_CIELAB": {"L*": 72, "a*": -1, "b*": -3, "C*": 4}, "sunlight_absorbed_by_an_opaque_piece_percent": 58, "daylight_through_a_10_nm_film_percent": 29, "width_of_hyperbolic_range_eV": 0.0, "absorption_of_a_small_sphere_in_water_um2_per_um3": {"400 to 700 nm": 7.3, "700 to 1350 nm": 3.4}, "mean_interband_ε2_from_800_to_2500_nm": 7.0}, "structure": {"cell": {"a": 5.621, "c": 6.648}, "sites": [["Zr", "4a", 0, 0, 0.25], ["P", "8h", 0.1366, 0.6366, 0]], "relaxed_in": "r²SCAN", "starting_structure": "a calculated one from the Alexandria database"}, "ground_state": {"method": "r²SCAN", "program": "dft", "energy_above_hull_meV_per_atom": 0, "magnetic_order": "none"}, "notes_on_the_results": {"notes": ["The free electrons' plasma energy is 3.19 eV (2.9 across c and 3.6 along c). The plasmon is given for light polarised along c, where the crystal conducts best. That polarisation's ε₁ first rises through zero at 0.72 eV, but with an ε₂ of 5.1 that is too damped to count as a plasmon. The lowest zero that is sharp, or has little loss, is the plasmon at 19.91 eV.", "Up to 8 eV, the mean ε₂ of the transitions between bands has a local peak of 19 at 4.2 eV. For light polarised along c, the ε₂ of the transitions between bands first reaches 1 at 0.67 eV. A clear window, in which it stays under 1 just above the plasmon, is looked for only where the plasmon lies under 5 eV.", "Between 0.5 and 5 eV, a small sphere of it in water absorbs with its most prominent peak at 0.68 eV, where its cross-section for each volume is 7.3 μm² per μm³ and ε is −3.2 + 5.2i for the polarisation that absorbs most. By 5 eV that cross-section has risen further, to 34. The sphere's plasmon needs ε₁ near −3.5 and a small ε₂.", "From 4.35 eV to 5.00 eV, ε₁ is negative for one polarisation and positive for another, and that is the widest of several such stretches. But to count as hyperbolic it has to be larger in size than ε₂ in both, and no such range is 0.05 eV wide. Within that stretch it comes nearest at 4.71 eV, where ε is 2.6 + 17i across c and −1.7 + 11i along c."]}, "run_times": {"this_property": ["r²SCAN single point with independent-particle optics (6 atoms, 576 k-points, 288-point k-mesh for the optics, 65 bands, k·p interpolation between the k-points): 26 s on 4 vCPUs (AMD EPYC)."]}}